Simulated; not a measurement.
{"formula": "Mg6CrN5", "space_group": "P6_3/mcm", "property": "dielectric response", "method": {"name": "r²SCAN finite displacements for the vibrations and the Born charges, by forces and Berry phases, and HSE06 perturbation theory for the electronic permittivity, at 0 K, in its magnetic order and averaged over that order's domains", "program": "dft", "known_error": "In our tests of this method on magnetic insulators in which HSE06 gave a value, most of them with a U, the electronic permittivity was typically 5% from the measured one (12 crystals, whose mean errors reached 10%), and the static one typically 7% (15, many measured at room temperature, whose mean errors reached 21%)."}, "notes": ["Perturbation theory here doesn't take r²SCAN with spin, so the electronic permittivity is HSE06's, on the same structure.", "The indices and the reflectance, at normal incidence, hold well below the gap and above the vibrations, and the polarisability is by Clausius and Mossotti's relation.", "Tensors have x along a and y in the plane of a and b, and a Born tensor is that of the atom at its site's listed position, with a row for each direction of the field. An element's sites are numbered in the structure's order.", "The listed frequencies are harmonic, at Γ and transverse, with each degenerate set given once, and a negative one is imaginary. Stability away from Γ wasn't calculated.", "The remaining notes are on the crystal's structure and ground state.", "r²SCAN can choose the wrong magnetic order, or give one to a crystal that really has none."], "caution": "Some of these results are doubtful; see the notes after them.", "values": {"static_permittivity": null, "electronic_permittivity": 5.3, "ionic_permittivity": null, "refractive_index": 2.3, "principal_refractive_indices": [2.302, 2.302, 2.302], "birefringence": 0.0, "reflectance_below_the_gap": 0.155, "electronic_polarisability_Å3_per_formula_unit": 20.8, "static_permittivity_tensor": null, "electronic_permittivity_tensor": [[5.3, 0, 0], [0, 5.3, 0], [0, 0, 5.3]], "born_charges_e": [{"site": "Mg", "mean": 1.96, "tensor": [[2.35, 0, -0.07], [0, 1.62, 0], [-0.46, 0, 1.91]]}, {"site": "Cr", "mean": 1.11, "tensor": [[3.46, 0, 0], [0, 3.46, 0], [0, 0, -3.61]]}, {"site": "N1", "mean": -2.69}, {"site": "N2", "mean": -2.49, "tensor": [[-4.68, 0, 0], [0, -1.97, 0], [0, 0, -0.82]]}], "infrared_active_frequencies_cm-1": [151, 183, 236, 274, 334, 349, 398, 502, 571, 767], "permittivity_that_each_adds": null, "other_optical_frequencies_cm-1": [-51, 122, 142, 160, 193, 203, 216, 216, 224, 232, 250, 269, 273, 288, 310, 328, 339, 340, 352, 362, 371, 404, 421, 430, 469, 471, 486, 500, 531, 535, 554, 556, 660, 767, 882, 886], "highest_polar_longitudinal_frequency_cm-1": 885}, "structure": {"cell": {"a": 5.609, "c": 10.882}, "sites": [["Mg", "12k", 0.4082, 0, 0.1155], ["Cr", "2a", 0, 0, 0.25], ["N", "4d", "1/3", "2/3", 0], ["N", "6g", 0.6886, 0, 0.25]], "relaxed_in": "r²SCAN", "starting_structure": "a guess, made by putting other elements into a known structure and scaling its cell"}, "ground_state": {"method": "r²SCAN", "program": "dft", "energy_above_hull_meV_per_atom": 127, "magnetic_order": "antiferromagnetic"}, "notes_on_the_results": {"notes": ["The static permittivity is too unsure to count as a result. A vibration at Γ is imaginary, at 51i cm⁻¹, so in r²SCAN the crystal would distort, unless zero-point motion or heat holds it. The ions' response holds only at a minimum. Moving the atoms along the vibration at 51i cm⁻¹ would lower the space group to Cmc2_1 or C222_1, or further, depending on how its components are combined. As calculated, the static permittivity would be 17.9 in the plane of a and b and 10.9 along c, with a mean of 15.5.", "The lowest optical vibration's kinetic energy is 70% Mg and 30% N, and the highest one's 100% N.", "By site, the lowest vibration's kinetic energy is 70% Mg, 17% N2 and 13% N1.", "Where the gap without exact exchange is narrow or closed, as it is here, HSE06's electronic permittivity can be far off.", "The structure's symmetry forbids piezoelectricity.", "For comparison, the crystal was relaxed again and calculated wholly in PBEsol, with a U of 2.8 eV on Cr. Its volume there is the same. Its gap on the k-mesh is then 1.17 eV. That gives a mean electronic permittivity of 6.10 and no firm static one, with the lowest vibration at 51i cm⁻¹. That relaxation, and any run in PBEsol with phonons or Berry phases, count in this record's times, but not in its values.", "The remaining notes are on the crystal's structure and ground state.", "A distortion to a lower symmetry shifts atoms by up to 0.07 Å, which is averaged out in the structure that is given.", "Without a U, the gap in r²SCAN of a compound with moments on an open d shell can be several times too narrow."]}, "run_times": {"this_property": ["r²SCAN finite-difference Γ-point phonons with their ground state (24 atoms, 108 k-points, spin-polarised): 28 min on 16 vCPUs (Intel Xeon).", "r²SCAN single point with Berry-phase polarisation, 25 runs (24 atoms, 196 k-points, spin-polarised): 26 s to 3.8 min each on 16 vCPUs, summing to 30 min.", "HSE06 single point (24 atoms, 32 k-points, spin-polarised): 84 s on 16 vCPUs (AMD EPYC).", "HSE06 DFPT permittivity and Born charges with their ground state (24 atoms, 32 k-points, further k-points of its own for the field's response, spin-polarised): 13 min on 32 vCPUs (Intel Xeon).", "PBEsol+U single point, 4 runs (24 atoms, spin-polarised): from 11 s (16 k-points, light settings) to 30 s (32 k-points) on 4 vCPUs (Intel Xeon), summing to 76 s.", "PBEsol+U search for the lowest filling of the orbitals, 2 runs (24 atoms, 12 k-points, spin-polarised, light settings): 20 s to 2.2 min each on 4 vCPUs (Intel Xeon).", "PBEsol+U relaxation, 2 runs (24 atoms, spin-polarised): 15 s (144 k-points, 2 steps) and 21 s (32 k-points, 8 steps) on 16 vCPUs (AMD EPYC).", "PBEsol+U single point with band energies, 2 runs (24 atoms, 144 k-points, spin-polarised): 20 s (bands at 9 k-points) and 28 s (bands at 57 k-points) on 16 vCPUs (AMD EPYC).", "PBEsol+U DFPT Γ-point phonons, permittivity and Born charges with their ground state (24 atoms, 108 k-points, further k-points of its own for the field's response, spin-polarised): 3.6 min on 16 vCPUs (AMD EPYC).", "Together these used 25 vCPU-hours."]}}